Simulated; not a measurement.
{"material": "amorphous Si₀.₈Al₀.₂N₁.₂₇ on GaN", "family": "amorphous insulators on GaN and silicon carbide", "design": {"channel": "GaN", "host": "Si", "guest": "Al", "share": 0.2, "nitrogen": 1}, "what": "one periodic stack of amorphous Si₀.₈Al₀.₂N₁.₂₇ and GaN(0001), with two interfaces", "formula": "Al13Ga120H18N207Si51", "method": "Quenched from the melt with the learned potential PET-MAD, and partly relaxed in r²SCAN with the channel's inner planes held. The barriers use this stack's line-up, HSE06 edges for the channel, and dielectric-dependent PBE0 edges for the vibrating glass. The channel is two mirrored halves, whose backs are capped with hydrogen and face each other across a gap.", "check_against_measurements": {"summary": "Barriers for holes were compared with 18 photoemission values from three groups, mostly of simple oxides on GaN. A change of insulator within one group's values was 0.63 eV off, against 1.03 eV for predicting no change, but among the metal oxides alone it was hardly better than predicting no change. Barriers for electrons failed the same check (1.6 eV off, no better than no change), and oxynitrides, the interface's own dipole and the other properties are unchecked.", "properties": {"barrier for holes": {"bar": "missed, with an error in a change of 0.63 eV, where 0.5 was allowed and predicting no change gives 1.03", "least_change_taken_as_resolved": "0.65 eV"}}, "failed": {"barrier for electrons": "an error in a change of 1.63 eV, against a bar of 0.50 and 1.60 for predicting no change"}}, "known_limit": "Against 12 measured cases on GaN and SiC, ten of this method's conduction edges were within about 0.8 eV, as often high as low. MgO's was about 3 eV too low, and that of an oxide of Al and Ti 1.5 eV too high. So a change in the barrier for electrons between insulators was no better than predicting none.", "caveats": ["By our own rule, a cell is partly crystallised if its cations' strongest Bragg peak is over half a perfect crystal's. Glassy ones have 0.15 to 0.4 of it, and some lie between.", "The hybrid's gaps of these glasses can miss those of real films by about 2 eV either way. Silica's is 9.9 eV against a measured 8.9 (Afanas'ev and Stesmans, 2000), and MgO's barriers on GaN are 2.3 eV for holes and 0.1 for electrons, against a measured 1.2 and 2.8 (Supardan and colleagues, 2019)."], "against_photoemission": "This very pair wasn't compared. In the check's Si₃N₄ on GaN, the barrier for holes is 0.53 eV above one group's measured value. This design may miss by another amount.", "quench_ps": 13.8, "partly_crystallised": false, "strongest_bragg_peak_of_the_cations": 0.162, "barriers_ev": {"electrons": 1.608, "holes": 0.142}, "r2scan_gap_at_one_k_point_ev": 0.043, "largest_force_left_ev_angstrom": 0.068, "structure_from_learned_potential": {"lattice_angstrom": [[9.567, 5.524, 0.0], [-9.567, 5.524, 0.0], [0.0, 0.0, 47.271]], "sites_fractional": [["Ga", 0.9896, 0.4936, 0.5925], ["Ga", 0.1541, 0.8288, 0.5918], ["Ga", 0.9898, 0.9918, 0.595], ["Ga", 0.1608, 0.3281, 0.592], ["Ga", 0.325, 0.6651, 0.5923], ["Ga", 0.3318, 0.1686, 0.5961], ["Ga", 0.4967, 0.5064, 0.5978], ["Ga", 0.6593, 0.8374, 0.5923], ["Ga", 0.4819, 0.9988, 0.5933], ["Ga", 0.6566, 0.335, 0.5933], ["Ga", 0.8223, 0.6568, 0.5949], ["Ga", 0.8183, 0.1621, 0.5963], ["N", 0.1566, 0.6624, 0.5786], ["N", 0.3205, 0.0003, 0.5794], ["N", 0.16, 0.1592, 0.5814], ["N", 0.3306, 0.5007, 0.5796], ["N", 0.4899, 0.8342, 0.5797], ["N", 0.4924, 0.3384, 0.5803], ["N", 0.6606, 0.6683, 0.5813], ["N", 0.8297, 0.0038, 0.5803], ["N", 0.6537, 0.1634, 0.5803], ["N", 0.8272, 0.4972, 0.5786], ["N", 0.9869, 0.8264, 0.5794], ["N", 0.9897, 0.3237, 0.5795], ["Ga", 0.1651, 0.6658, 0.5381], ["Ga", 0.3321, 0.0008, 0.5385], ["Ga", 0.1661, 0.1648, 0.5395], ["Ga", 0.3343, 0.5004, 0.5388], ["Ga", 0.4988, 0.8337, 0.5385], ["Ga", 0.499, 0.3344, 0.5394], ["Ga", 0.6657, 0.666, 0.5396], ["Ga", 0.834, 0.0019, 0.5391], ["Ga", 0.6658, 0.1667, 0.5392], ["Ga", 0.8329, 0.5002, 0.5383], ["Ga", 0.9977, 0.8321, 0.5387], ["Ga", 0.9981, 0.3314, 0.5387], ["N", 0.0, 0.5, 0.5251], ["N", 0.1667, 0.8333, 0.5251], ["N", 0.0, 0.0, 0.5251], ["N", 0.1667, 0.3333, 0.5251], ["N", 0.3333, 0.6667, 0.5251], ["N", 0.3333, 0.1667, 0.5251], ["N", 0.5, 0.5, 0.5251], ["N", 0.6667, 0.8333, 0.5251], ["N", 0.5, 0.0, 0.5251], ["N", 0.6667, 0.3333, 0.5251], ["N", 0.8333, 0.6667, 0.5251], ["N", 0.8333, 0.1667, 0.5251], ["Ga", 0.0, 0.5, 0.4837], ["Ga", 0.1667, 0.8333, 0.4837], ["Ga", 0.0, 0.0, 0.4837], ["Ga", 0.1667, 0.3333, 0.4837], ["Ga", 0.3333, 0.6667, 0.4837], ["Ga", 0.3333, 0.1667, 0.4837], ["Ga", 0.5, 0.5, 0.4837], ["Ga", 0.6667, 0.8333, 0.4837], ["Ga", 0.5, 0.0, 0.4837], ["Ga", 0.6667, 0.3333, 0.4837], ["Ga", 0.8333, 0.6667, 0.4837], ["Ga", 0.8333, 0.1667, 0.4837], ["N", 0.1667, 0.6667, 0.4701], ["N", 0.3333, 1.0, 0.4701], ["N", 0.1667, 0.1667, 0.4701], ["N", 0.3333, 0.5, 0.4701], ["N", 0.5, 0.8333, 0.4701], ["N", 0.5, 0.3333, 0.4701], ["N", 0.6667, 0.6667, 0.4701], ["N", 0.8333, 1.0, 0.4701], ["N", 0.6667, 0.1667, 0.4701], ["N", 0.8333, 0.5, 0.4701], ["N", 0.0, 0.8333, 0.4701], ["N", 1.0, 0.3333, 0.4701], ["Ga", 0.1667, 0.6667, 0.4287], ["Ga", 0.3333, 1.0, 0.4287], ["Ga", 0.1667, 0.1667, 0.4287], ["Ga", 0.3333, 0.5, 0.4287], ["Ga", 0.5, 0.8333, 0.4287], ["Ga", 0.5, 0.3333, 0.4287], ["Ga", 0.6667, 0.6667, 0.4287], ["Ga", 0.8333, 1.0, 0.4287], ["Ga", 0.6667, 0.1667, 0.4287], ["Ga", 0.8333, 0.5, 0.4287], ["Ga", 0.0, 0.8333, 0.4287], ["Ga", 1.0, 0.3333, 0.4287], ["N", 0.0, 0.5, 0.4152], ["N", 0.1667, 0.8333, 0.4152], ["N", 0.0, 0.0, 0.4152], ["N", 0.1667, 0.3333, 0.4152], ["N", 0.3333, 0.6667, 0.4152], ["N", 0.3333, 0.1667, 0.4152], ["N", 0.5, 0.5, 0.4152], ["N", 0.6667, 0.8333, 0.4152], ["N", 0.5, 0.0, 0.4152], ["N", 0.6667, 0.3333, 0.4152], ["N", 0.8333, 0.6667, 0.4152], ["N", 0.8333, 0.1667, 0.4152], ["Ga", 0.0, 0.5, 0.3738], ["Ga", 0.1667, 0.8333, 0.3738], ["Ga", 0.0, 0.0, 0.3738], ["Ga", 0.1667, 0.3333, 0.3738], ["Ga", 0.3333, 0.6667, 0.3738], ["Ga", 0.3333, 0.1667, 0.3738], ["Ga", 0.5, 0.5, 0.3738], ["Ga", 0.6667, 0.8333, 0.3738], ["Ga", 0.5, 0.0, 0.3738], ["Ga", 0.6667, 0.3333, 0.3738], ["Ga", 0.8333, 0.6667, 0.3738], ["Ga", 0.8333, 0.1667, 0.3738], ["N", 0.1667, 0.6667, 0.3602], ["N", 0.3333, 1.0, 0.3602], ["N", 0.1667, 0.1667, 0.3602], ["N", 0.3333, 0.5, 0.3602], ["N", 0.5, 0.8333, 0.3602], ["N", 0.5, 0.3333, 0.3602], ["N", 0.6667, 0.6667, 0.3602], ["N", 0.8333, 1.0, 0.3602], ["N", 0.6667, 0.1667, 0.3602], ["N", 0.8333, 0.5, 0.3602], ["N", 0.0, 0.8333, 0.3602], ["N", 1.0, 0.3333, 0.3602], ["H", 0.3333, 1.0, 0.3387], ["H", 0.1667, 0.1667, 0.3387], ["H", 0.3333, 0.5, 0.3387], ["H", 0.5, 0.8333, 0.3387], ["H", 0.6667, 0.6667, 0.3387], ["H", 0.6667, 0.1667, 0.3387], ["H", 0.8333, 0.5, 0.3387], ["H", 0.0, 0.8333, 0.3387], ["H", 1.0, 0.3333, 0.3387], ["Ga", 0.9995, 0.4848, 0.9953], ["Ga", 0.1749, 0.8389, 0.0005], ["Ga", 0.0114, 0.0046, 0.0045], ["Ga", 0.1803, 0.3337, 0.9969], ["Ga", 0.3288, 0.6689, 0.9982], ["Ga", 0.346, 0.1739, 0.0019], ["Ga", 0.5095, 0.5059, 0.0005], ["Ga", 0.6755, 0.8346, 0.9991], ["Ga", 0.5084, 0.9925, 0.9997], ["Ga", 0.6692, 0.3323, 0.997], ["Ga", 0.8455, 0.6706, 0.9994], ["Ga", 0.8432, 0.1684, 0.0054], ["N", 0.1596, 0.6611, 0.0121], ["N", 0.3479, 0.0052, 0.0147], ["N", 0.1791, 0.1751, 0.0149], ["N", 0.3364, 0.5029, 0.0126], ["N", 0.5032, 0.8247, 0.014], ["N", 0.5125, 0.34, 0.0139], ["N", 0.678, 0.6707, 0.0138], ["N", 0.8401, 0.0023, 0.0155], ["N", 0.6737, 0.167, 0.0124], ["N", 0.8392, 0.4961, 0.0106], ["N", 0.0089, 0.8347, 0.0158], ["N", 0.0133, 0.333, 0.0131], ["Ga", 0.1655, 0.6658, 0.0539], ["Ga", 0.3348, 0.0003, 0.0552], ["Ga", 0.169, 0.1694, 0.0556], ["Ga", 0.3335, 0.5006, 0.054], ["Ga", 0.4999, 0.8312, 0.0548], ["Ga", 0.502, 0.3347, 0.055], ["Ga", 0.6684, 0.6677, 0.0547], ["Ga", 0.8333, 0.9987, 0.0563], ["Ga", 0.6658, 0.1666, 0.0548], ["Ga", 0.8345, 0.4995, 0.0534], ["Ga", 0.0011, 0.8324, 0.0558], ["Ga", 0.0041, 0.3356, 0.055], ["N", 0.0, 0.5, 0.0685], ["N", 0.1667, 0.8333, 0.0685], ["N", 0.0, 0.0, 0.0685], ["N", 0.1667, 0.3333, 0.0685], ["N", 0.3333, 0.6667, 0.0685], ["N", 0.3333, 0.1667, 0.0685], ["N", 0.5, 0.5, 0.0685], ["N", 0.6667, 0.8333, 0.0685], ["N", 0.5, 0.0, 0.0685], ["N", 0.6667, 0.3333, 0.0685], ["N", 0.8333, 0.6667, 0.0685], ["N", 0.8333, 0.1667, 0.0685], ["Ga", 0.0, 0.5, 0.1099], ["Ga", 0.1667, 0.8333, 0.1099], ["Ga", 0.0, 0.0, 0.1099], ["Ga", 0.1667, 0.3333, 0.1099], ["Ga", 0.3333, 0.6667, 0.1099], ["Ga", 0.3333, 0.1667, 0.1099], ["Ga", 0.5, 0.5, 0.1099], ["Ga", 0.6667, 0.8333, 0.1099], ["Ga", 0.5, 0.0, 0.1099], ["Ga", 0.6667, 0.3333, 0.1099], ["Ga", 0.8333, 0.6667, 0.1099], ["Ga", 0.8333, 0.1667, 0.1099], ["N", 0.1667, 0.6667, 0.1234], ["N", 0.3333, 1.0, 0.1234], ["N", 0.1667, 0.1667, 0.1234], ["N", 0.3333, 0.5, 0.1234], ["N", 0.5, 0.8333, 0.1234], ["N", 0.5, 0.3333, 0.1234], ["N", 0.6667, 0.6667, 0.1234], ["N", 0.8333, 1.0, 0.1234], ["N", 0.6667, 0.1667, 0.1234], ["N", 0.8333, 0.5, 0.1234], ["N", 0.0, 0.8333, 0.1234], ["N", 1.0, 0.3333, 0.1234], ["Ga", 0.1667, 0.6667, 0.1648], ["Ga", 0.3333, 1.0, 0.1648], ["Ga", 0.1667, 0.1667, 0.1648], ["Ga", 0.3333, 0.5, 0.1648], ["Ga", 0.5, 0.8333, 0.1648], ["Ga", 0.5, 0.3333, 0.1648], ["Ga", 0.6667, 0.6667, 0.1648], ["Ga", 0.8333, 1.0, 0.1648], ["Ga", 0.6667, 0.1667, 0.1648], ["Ga", 0.8333, 0.5, 0.1648], ["Ga", 0.0, 0.8333, 0.1648], ["Ga", 1.0, 0.3333, 0.1648], ["N", 0.0, 0.5, 0.1784], ["N", 0.1667, 0.8333, 0.1784], ["N", 0.0, 0.0, 0.1784], ["N", 0.1667, 0.3333, 0.1784], ["N", 0.3333, 0.6667, 0.1784], ["N", 0.3333, 0.1667, 0.1784], ["N", 0.5, 0.5, 0.1784], ["N", 0.6667, 0.8333, 0.1784], ["N", 0.5, 0.0, 0.1784], ["N", 0.6667, 0.3333, 0.1784], ["N", 0.8333, 0.6667, 0.1784], ["N", 0.8333, 0.1667, 0.1784], ["Ga", 0.0, 0.5, 0.2198], ["Ga", 0.1667, 0.8333, 0.2198], ["Ga", 0.0, 0.0, 0.2198], ["Ga", 0.1667, 0.3333, 0.2198], ["Ga", 0.3333, 0.6667, 0.2198], ["Ga", 0.3333, 0.1667, 0.2198], ["Ga", 0.5, 0.5, 0.2198], ["Ga", 0.6667, 0.8333, 0.2198], ["Ga", 0.5, 0.0, 0.2198], ["Ga", 0.6667, 0.3333, 0.2198], ["Ga", 0.8333, 0.6667, 0.2198], ["Ga", 0.8333, 0.1667, 0.2198], ["N", 0.1667, 0.6667, 0.2333], ["N", 0.3333, 1.0, 0.2333], ["N", 0.1667, 0.1667, 0.2333], ["N", 0.3333, 0.5, 0.2333], ["N", 0.5, 0.8333, 0.2333], ["N", 0.5, 0.3333, 0.2333], ["N", 0.6667, 0.6667, 0.2333], ["N", 0.8333, 1.0, 0.2333], ["N", 0.6667, 0.1667, 0.2333], ["N", 0.8333, 0.5, 0.2333], ["N", 0.0, 0.8333, 0.2333], ["N", 1.0, 0.3333, 0.2333], ["H", 0.3333, 1.0, 0.2549], ["H", 0.1667, 0.1667, 0.2549], ["H", 0.3333, 0.5, 0.2549], ["H", 0.5, 0.8333, 0.2549], ["H", 0.6667, 0.6667, 0.2549], ["H", 0.6667, 0.1667, 0.2549], ["H", 0.8333, 0.5, 0.2549], ["H", 0.0, 0.8333, 0.2549], ["H", 1.0, 0.3333, 0.2549], ["Si", 0.5824, 0.4724, 0.7281], ["Si", 0.5629, 0.6688, 0.7775], ["N", 0.2802, 0.6555, 0.6326], ["Al", 0.2689, 0.2577, 0.9274], ["N", 0.0, 0.2307, 0.9072], ["Si", 0.5787, 0.0469, 0.7039], ["Si", 0.3237, 0.4049, 0.7639], ["N", 0.1597, 0.088, 0.8218], ["Si", 0.0652, 0.3609, 0.9341], ["Si", 0.4218, 0.7913, 0.6966], ["Si", 0.4387, 0.928, 0.8406], ["N", 0.6187, 0.867, 0.9099], ["N", 0.1457, 0.3432, 0.7539], ["N", 0.7377, 0.8907, 0.9606], ["N", 0.4901, 0.5209, 0.9621], ["N", 0.0659, 0.0937, 0.7146], ["N", 0.4393, 0.9719, 0.6355], ["N", 0.1498, 0.586, 0.7523], ["Al", 0.0847, 0.7361, 0.8492], ["Si", 0.8164, 0.3285, 0.6461], ["Si", 0.1856, 0.0238, 0.953], ["Si", 0.8253, 0.7232, 0.6977], ["Si", 0.5215, 0.9102, 0.7615], ["Si", 0.3547, 0.5403, 0.9479], ["N", 0.111, 0.8222, 0.7847], ["N", 0.5764, 0.0711, 0.8231], ["Si", 0.612, 0.9925, 0.6463], ["Al", 0.5646, 0.6348, 0.6703], ["N", 0.2206, 0.8939, 0.9622], ["Si", 0.7862, 0.2994, 0.9386], ["Al", 0.3121, 0.5208, 0.888], ["Al", 0.7098, 0.6089, 0.8441], ["N", 0.6232, 0.8415, 0.7726], ["Si", 0.9854, 0.7926, 0.6455], ["Si", 0.487, 0.2249, 0.94], ["N", 0.5446, 0.4139, 0.8515], ["Si", 0.2657, 0.1543, 0.7928], ["N", 0.1416, 0.8191, 0.632], ["Si", 0.1027, 0.2437, 0.8784], ["N", 0.3391, 0.1864, 0.9616], ["N", 0.4053, 0.3978, 0.733], ["Si", 0.8829, 0.8796, 0.9519], ["Al", 0.5224, 0.4085, 0.8123], ["N", 0.8869, 0.1015, 0.7556], ["Si", 0.1602, 0.8574, 0.6953], ["Si", 0.559, 0.158, 0.7942], ["Si", 0.5168, 0.6779, 0.8424], ["Si", 0.3415, 0.3481, 0.6466], ["N", 0.1334, 0.8919, 0.8744], ["N", 0.1281, 0.8404, 0.7298], ["N", 0.1504, 0.1094, 0.7661], ["N", 0.6878, 0.3587, 0.6318], ["N", 0.3653, 0.8193, 0.7809], ["N", 0.7624, 0.1531, 0.6377], ["Al", 0.8108, 0.9565, 0.7806], ["N", 0.9883, 0.4405, 0.6322], ["N", 0.3877, 0.5809, 0.7708], ["N", 0.8726, 0.7224, 0.9614], ["Si", 0.829, 0.1877, 0.8977], ["N", 0.3498, 0.1347, 0.8706], ["N", 0.9455, 0.3724, 0.9572], ["N", 0.6589, 0.8755, 0.6314], ["N", 0.4734, 0.9017, 0.7264], ["N", 0.6478, 0.7033, 0.8648], ["N", 0.6784, 0.395, 0.7349], ["Si", 0.3709, 0.9244, 0.9433], ["Si", 0.6505, 0.957, 0.9413], ["N", 0.7354, 0.1716, 0.7164], ["Si", 0.0466, 0.9588, 0.8966], ["Si", 0.4293, 0.3128, 0.8772], ["N", 0.3612, 0.2044, 0.6362], ["N", 0.6513, 0.3068, 0.9558], ["N", 0.2741, 0.3319, 0.888], ["N", 0.8804, 0.6048, 0.7675], ["Al", 0.0139, 0.125, 0.8313], ["N", 0.5332, 0.1598, 0.6855], ["N", 0.951, 0.9285, 0.6341], ["N", 0.6373, 0.6105, 0.752], ["N", 0.4539, 0.9618, 0.8753], ["Si", 0.0569, 0.1638, 0.7461], ["N", 0.8404, 0.3516, 0.9018], ["Si", 0.3347, 0.9887, 0.8932], ["N", 0.4692, 0.3347, 0.9156], ["Si", 0.2786, 0.8968, 0.7964], ["N", 0.0617, 0.5594, 0.8591], ["N", 0.2047, 0.3601, 0.9513], ["N", 0.5107, 0.9408, 0.9612], ["N", 0.1439, 0.5092, 0.9102], ["Si", 0.7977, 0.8884, 0.6491], ["N", 0.2694, 0.7931, 0.6822], ["N", 0.904, 0.6939, 0.8305], ["N", 0.6591, 0.5458, 0.6906], ["N", 0.8388, 0.0352, 0.8162], ["Al", 0.691, 0.7499, 0.9011], ["N", 0.2858, 0.3119, 0.6811], ["N", 0.896, 0.8473, 0.9143], ["N", 0.3732, 0.0776, 0.791], ["N", 0.6223, 0.0903, 0.7683], ["Si", 0.9932, 0.5049, 0.8929], ["N", 0.6396, 0.341, 0.7937], ["Si", 0.8719, 0.6715, 0.9277], ["N", 0.5677, 0.9283, 0.6792], ["N", 0.8327, 0.6443, 0.6357], ["N", 0.7405, 0.1289, 0.9295], ["Si", 0.1538, 0.4876, 0.8387], ["N", 0.9879, 0.7767, 0.6815], ["N", 0.4399, 0.5752, 0.9156], ["Si", 0.1923, 0.0504, 0.8543], ["Si", 0.9397, 0.7381, 0.7963], ["Al", 0.3301, 0.456, 0.7059], ["Al", 0.0775, 0.6963, 0.7533], ["Si", 0.8126, 0.7021, 0.7485], ["Si", 0.5442, 0.5088, 0.9283], ["Si", 0.1972, 0.1458, 0.6934], ["N", 0.0337, 0.0125, 0.9653], ["Si", 0.5883, 0.933, 0.8809], ["Si", 0.4035, 0.1096, 0.6605], ["N", 0.4178, 0.6343, 0.6924], ["N", 0.198, 0.3604, 0.6321], ["Si", 0.7383, 0.4929, 0.6562], ["Si", 0.0576, 0.4271, 0.769], ["N", 0.2679, 0.8497, 0.8309], ["N", 0.335, 0.5795, 0.8505], ["N", 0.4922, 0.5053, 0.6392], ["N", 0.554, 0.8559, 0.8437], ["N", 0.4341, 0.0739, 0.923], ["Si", 0.2747, 0.6387, 0.7788], ["N", 0.0496, 0.0703, 0.8697], ["N", 0.0764, 0.3077, 0.8472], ["Si", 0.7843, 0.1742, 0.7506], ["N", 0.2757, 0.6365, 0.9578], ["N", 0.3604, 0.3313, 0.7919], ["Si", 0.7637, 0.4176, 0.7669], ["N", 0.9982, 0.6281, 0.9179], ["Si", 0.2759, 0.8011, 0.6456], ["N", 0.7056, 0.594, 0.9151], ["N", 0.7466, 0.079, 0.8698], ["N", 0.7452, 0.7978, 0.6787], ["N", 0.1458, 0.5117, 0.8022], ["Si", 0.1797, 0.6662, 0.9292], ["Al", 0.7014, 0.3095, 0.7035], ["Si", 0.7059, 0.0304, 0.8341], ["N", 0.8918, 0.8393, 0.7726], ["Si", 0.1551, 0.485, 0.6372], ["N", 0.5841, 0.6172, 0.812], ["N", 0.8775, 0.3465, 0.7642], ["N", 0.1757, 0.0648, 0.9187], ["Al", 0.084, 0.9357, 0.7547], ["N", 0.2454, 0.0302, 0.6813], ["N", 0.2903, 0.8199, 0.9146], ["N", 0.8204, 0.4206, 0.6762]]}, "structure_after_r2scan": {"lattice_angstrom": [[9.567, 5.524, 0.0], [-9.567, 5.524, 0.0], [0.0, 0.0, 47.271]], "sites_fractional": [["Ga", 0.9898, 0.4929, 0.5925], ["Ga", 0.1535, 0.8275, 0.5916], ["Ga", 0.9884, 0.9899, 0.5948], ["Ga", 0.1593, 0.3267, 0.592], ["Ga", 0.3241, 0.6628, 0.592], ["Ga", 0.3308, 0.1676, 0.5957], ["Ga", 0.4949, 0.5037, 0.5977], ["Ga", 0.6579, 0.8357, 0.5919], ["Ga", 0.4812, 0.9971, 0.5931], ["Ga", 0.656, 0.3332, 0.5933], ["Ga", 0.8214, 0.6551, 0.5946], ["Ga", 0.8181, 0.1608, 0.596], ["N", 0.1562, 0.6612, 0.5786], ["N", 0.3201, 0.9992, 0.5795], ["N", 0.1588, 0.1581, 0.5815], ["N", 0.3295, 0.4988, 0.5796], ["N", 0.4887, 0.8328, 0.5797], ["N", 0.492, 0.3369, 0.5804], ["N", 0.6593, 0.6662, 0.5814], ["N", 0.829, 0.0022, 0.5802], ["N", 0.6532, 0.162, 0.5804], ["N", 0.827, 0.4959, 0.5789], ["N", 0.9862, 0.825, 0.5795], ["N", 0.9891, 0.3231, 0.5797], ["Ga", 0.1651, 0.6657, 0.538], ["Ga", 0.332, 0.0008, 0.5384], ["Ga", 0.166, 0.1649, 0.5394], ["Ga", 0.3343, 0.5002, 0.5387], ["Ga", 0.4983, 0.8335, 0.5383], ["Ga", 0.4989, 0.3344, 0.5393], ["Ga", 0.6654, 0.6655, 0.5394], ["Ga", 0.8341, 0.0018, 0.539], ["Ga", 0.6655, 0.1664, 0.5391], ["Ga", 0.833, 0.5, 0.5383], ["Ga", 0.9976, 0.832, 0.5386], ["Ga", 0.9982, 0.3314, 0.5386], ["N", 0.0, 0.5, 0.5251], ["N", 0.1667, 0.8333, 0.5251], ["N", 0.0, 0.0, 0.5251], ["N", 0.1667, 0.3333, 0.5251], ["N", 0.3333, 0.6667, 0.5251], ["N", 0.3333, 0.1667, 0.5251], ["N", 0.5, 0.5, 0.5251], ["N", 0.6667, 0.8333, 0.5251], ["N", 0.5, 0.0, 0.5251], ["N", 0.6667, 0.3333, 0.5251], ["N", 0.8333, 0.6667, 0.5251], ["N", 0.8333, 0.1667, 0.5251], ["Ga", 0.0, 0.5, 0.4837], ["Ga", 0.1667, 0.8333, 0.4837], ["Ga", 0.0, 0.0, 0.4837], ["Ga", 0.1667, 0.3333, 0.4837], ["Ga", 0.3333, 0.6667, 0.4837], ["Ga", 0.3333, 0.1667, 0.4837], ["Ga", 0.5, 0.5, 0.4837], ["Ga", 0.6667, 0.8333, 0.4837], ["Ga", 0.5, 0.0, 0.4837], ["Ga", 0.6667, 0.3333, 0.4837], ["Ga", 0.8333, 0.6667, 0.4837], ["Ga", 0.8333, 0.1667, 0.4837], ["N", 0.1667, 0.6667, 0.4701], ["N", 0.3333, 1.0, 0.4701], ["N", 0.1667, 0.1667, 0.4701], ["N", 0.3333, 0.5, 0.4701], ["N", 0.5, 0.8333, 0.4701], ["N", 0.5, 0.3333, 0.4701], ["N", 0.6667, 0.6667, 0.4701], ["N", 0.8333, 1.0, 0.4701], ["N", 0.6667, 0.1667, 0.4701], ["N", 0.8333, 0.5, 0.4701], ["N", 0.0, 0.8333, 0.4701], ["N", 1.0, 0.3333, 0.4701], ["Ga", 0.1667, 0.6667, 0.4287], ["Ga", 0.3333, 1.0, 0.4287], ["Ga", 0.1667, 0.1667, 0.4287], ["Ga", 0.3333, 0.5, 0.4287], ["Ga", 0.5, 0.8333, 0.4287], ["Ga", 0.5, 0.3333, 0.4287], ["Ga", 0.6667, 0.6667, 0.4287], ["Ga", 0.8333, 1.0, 0.4287], ["Ga", 0.6667, 0.1667, 0.4287], ["Ga", 0.8333, 0.5, 0.4287], ["Ga", 0.0, 0.8333, 0.4287], ["Ga", 1.0, 0.3333, 0.4287], ["N", 0.0, 0.5, 0.4152], ["N", 0.1667, 0.8333, 0.4152], ["N", 0.0, 0.0, 0.4152], ["N", 0.1667, 0.3333, 0.4152], ["N", 0.3333, 0.6667, 0.4152], ["N", 0.3333, 0.1667, 0.4152], ["N", 0.5, 0.5, 0.4152], ["N", 0.6667, 0.8333, 0.4152], ["N", 0.5, 0.0, 0.4152], ["N", 0.6667, 0.3333, 0.4152], ["N", 0.8333, 0.6667, 0.4152], ["N", 0.8333, 0.1667, 0.4152], ["Ga", 0.0, 0.5, 0.3738], ["Ga", 0.1667, 0.8333, 0.3738], ["Ga", 0.0, 0.0, 0.3738], ["Ga", 0.1667, 0.3333, 0.3738], ["Ga", 0.3333, 0.6667, 0.3738], ["Ga", 0.3333, 0.1667, 0.3738], ["Ga", 0.5, 0.5, 0.3738], ["Ga", 0.6667, 0.8333, 0.3738], ["Ga", 0.5, 0.0, 0.3738], ["Ga", 0.6667, 0.3333, 0.3738], ["Ga", 0.8333, 0.6667, 0.3738], ["Ga", 0.8333, 0.1667, 0.3738], ["N", 0.1667, 0.6667, 0.3602], ["N", 0.3333, 1.0, 0.3602], ["N", 0.1667, 0.1667, 0.3602], ["N", 0.3333, 0.5, 0.3602], ["N", 0.5, 0.8333, 0.3602], ["N", 0.5, 0.3333, 0.3602], ["N", 0.6667, 0.6667, 0.3602], ["N", 0.8333, 1.0, 0.3602], ["N", 0.6667, 0.1667, 0.3602], ["N", 0.8333, 0.5, 0.3602], ["N", 0.0, 0.8333, 0.3602], ["N", 1.0, 0.3333, 0.3602], ["H", 0.3333, 1.0, 0.3387], ["H", 0.1667, 0.1667, 0.3387], ["H", 0.3333, 0.5, 0.3387], ["H", 0.5, 0.8333, 0.3387], ["H", 0.6667, 0.6667, 0.3387], ["H", 0.6667, 0.1667, 0.3387], ["H", 0.8333, 0.5, 0.3387], ["H", 0.0, 0.8333, 0.3387], ["H", 1.0, 0.3333, 0.3387], ["Ga", 0.9997, 0.4869, 0.9953], ["Ga", 0.1761, 0.8421, 0.0003], ["Ga", 0.0121, 0.0069, 0.0046], ["Ga", 0.1806, 0.336, 0.997], ["Ga", 0.3293, 0.6709, 0.9982], ["Ga", 0.3476, 0.1769, 0.0018], ["Ga", 0.5101, 0.5085, 0.0005], ["Ga", 0.6767, 0.8373, 0.999], ["Ga", 0.5094, 0.9948, 0.9995], ["Ga", 0.6702, 0.3344, 0.997], ["Ga", 0.8468, 0.6736, 0.9994], ["Ga", 0.8439, 0.17, 0.0053], ["N", 0.1609, 0.6642, 0.0119], ["N", 0.3492, 0.0076, 0.0144], ["N", 0.1805, 0.1772, 0.0148], ["N", 0.3368, 0.5051, 0.0126], ["N", 0.5044, 0.8271, 0.0137], ["N", 0.5137, 0.3427, 0.0139], ["N", 0.6791, 0.6734, 0.0136], ["N", 0.841, 0.0039, 0.0156], ["N", 0.6744, 0.169, 0.0124], ["N", 0.8398, 0.4984, 0.0106], ["N", 0.0105, 0.8372, 0.0157], ["N", 0.014, 0.335, 0.0131], ["Ga", 0.1654, 0.6661, 0.0538], ["Ga", 0.3351, 0.0007, 0.0551], ["Ga", 0.1691, 0.1696, 0.0556], ["Ga", 0.3332, 0.5008, 0.054], ["Ga", 0.5001, 0.8315, 0.0546], ["Ga", 0.5023, 0.3351, 0.0549], ["Ga", 0.6685, 0.668, 0.0546], ["Ga", 0.8332, 0.9991, 0.0563], ["Ga", 0.6658, 0.1668, 0.0548], ["Ga", 0.8345, 0.4998, 0.0534], ["Ga", 0.0012, 0.8326, 0.0558], ["Ga", 0.0041, 0.3357, 0.055], ["N", 0.0, 0.5, 0.0685], ["N", 0.1667, 0.8333, 0.0685], ["N", 0.0, 0.0, 0.0685], ["N", 0.1667, 0.3333, 0.0685], ["N", 0.3333, 0.6667, 0.0685], ["N", 0.3333, 0.1667, 0.0685], ["N", 0.5, 0.5, 0.0685], ["N", 0.6667, 0.8333, 0.0685], ["N", 0.5, 0.0, 0.0685], ["N", 0.6667, 0.3333, 0.0685], ["N", 0.8333, 0.6667, 0.0685], ["N", 0.8333, 0.1667, 0.0685], ["Ga", 0.0, 0.5, 0.1099], ["Ga", 0.1667, 0.8333, 0.1099], ["Ga", 0.0, 0.0, 0.1099], ["Ga", 0.1667, 0.3333, 0.1099], ["Ga", 0.3333, 0.6667, 0.1099], ["Ga", 0.3333, 0.1667, 0.1099], ["Ga", 0.5, 0.5, 0.1099], ["Ga", 0.6667, 0.8333, 0.1099], ["Ga", 0.5, 0.0, 0.1099], ["Ga", 0.6667, 0.3333, 0.1099], ["Ga", 0.8333, 0.6667, 0.1099], ["Ga", 0.8333, 0.1667, 0.1099], ["N", 0.1667, 0.6667, 0.1234], ["N", 0.3333, 1.0, 0.1234], ["N", 0.1667, 0.1667, 0.1234], ["N", 0.3333, 0.5, 0.1234], ["N", 0.5, 0.8333, 0.1234], ["N", 0.5, 0.3333, 0.1234], ["N", 0.6667, 0.6667, 0.1234], ["N", 0.8333, 1.0, 0.1234], ["N", 0.6667, 0.1667, 0.1234], ["N", 0.8333, 0.5, 0.1234], ["N", 0.0, 0.8333, 0.1234], ["N", 1.0, 0.3333, 0.1234], ["Ga", 0.1667, 0.6667, 0.1648], ["Ga", 0.3333, 1.0, 0.1648], ["Ga", 0.1667, 0.1667, 0.1648], ["Ga", 0.3333, 0.5, 0.1648], ["Ga", 0.5, 0.8333, 0.1648], ["Ga", 0.5, 0.3333, 0.1648], ["Ga", 0.6667, 0.6667, 0.1648], ["Ga", 0.8333, 1.0, 0.1648], ["Ga", 0.6667, 0.1667, 0.1648], ["Ga", 0.8333, 0.5, 0.1648], ["Ga", 0.0, 0.8333, 0.1648], ["Ga", 1.0, 0.3333, 0.1648], ["N", 0.0, 0.5, 0.1784], ["N", 0.1667, 0.8333, 0.1784], ["N", 0.0, 0.0, 0.1784], ["N", 0.1667, 0.3333, 0.1784], ["N", 0.3333, 0.6667, 0.1784], ["N", 0.3333, 0.1667, 0.1784], ["N", 0.5, 0.5, 0.1784], ["N", 0.6667, 0.8333, 0.1784], ["N", 0.5, 0.0, 0.1784], ["N", 0.6667, 0.3333, 0.1784], ["N", 0.8333, 0.6667, 0.1784], ["N", 0.8333, 0.1667, 0.1784], ["Ga", 0.0, 0.5, 0.2198], ["Ga", 0.1667, 0.8333, 0.2198], ["Ga", 0.0, 0.0, 0.2198], ["Ga", 0.1667, 0.3333, 0.2198], ["Ga", 0.3333, 0.6667, 0.2198], ["Ga", 0.3333, 0.1667, 0.2198], ["Ga", 0.5, 0.5, 0.2198], ["Ga", 0.6667, 0.8333, 0.2198], ["Ga", 0.5, 0.0, 0.2198], ["Ga", 0.6667, 0.3333, 0.2198], ["Ga", 0.8333, 0.6667, 0.2198], ["Ga", 0.8333, 0.1667, 0.2198], ["N", 0.1667, 0.6667, 0.2333], ["N", 0.3333, 1.0, 0.2333], ["N", 0.1667, 0.1667, 0.2333], ["N", 0.3333, 0.5, 0.2333], ["N", 0.5, 0.8333, 0.2333], ["N", 0.5, 0.3333, 0.2333], ["N", 0.6667, 0.6667, 0.2333], ["N", 0.8333, 1.0, 0.2333], ["N", 0.6667, 0.1667, 0.2333], ["N", 0.8333, 0.5, 0.2333], ["N", 0.0, 0.8333, 0.2333], ["N", 1.0, 0.3333, 0.2333], ["H", 0.3333, 1.0, 0.2549], ["H", 0.1667, 0.1667, 0.2549], ["H", 0.3333, 0.5, 0.2549], ["H", 0.5, 0.8333, 0.2549], ["H", 0.6667, 0.6667, 0.2549], ["H", 0.6667, 0.1667, 0.2549], ["H", 0.8333, 0.5, 0.2549], ["H", 0.0, 0.8333, 0.2549], ["H", 1.0, 0.3333, 0.2549], ["Si", 0.583, 0.4743, 0.7276], ["Si", 0.5659, 0.6718, 0.7769], ["N", 0.2795, 0.6537, 0.6324], ["Al", 0.2727, 0.2649, 0.9267], ["N", 0.0025, 0.2358, 0.9067], ["Si", 0.5756, 0.043, 0.7036], ["Si", 0.3271, 0.4084, 0.7635], ["N", 0.1654, 0.0938, 0.8221], ["Si", 0.066, 0.365, 0.9336], ["Si", 0.4198, 0.7874, 0.6963], ["Si", 0.4408, 0.929, 0.8399], ["N", 0.6225, 0.87, 0.9094], ["N", 0.1493, 0.3482, 0.7528], ["N", 0.7408, 0.8965, 0.9605], ["N", 0.4915, 0.5265, 0.9621], ["N", 0.0726, 0.0809, 0.7174], ["N", 0.4375, 0.9706, 0.6358], ["N", 0.1522, 0.5907, 0.7517], ["Al", 0.0887, 0.7427, 0.8481], ["Si", 0.8176, 0.3274, 0.646], ["Si", 0.1886, 0.0303, 0.9528], ["Si", 0.8241, 0.7205, 0.6969], ["Si", 0.5229, 0.9103, 0.7613], ["Si", 0.3547, 0.5434, 0.9478], ["N", 0.1149, 0.8257, 0.7841], ["N", 0.5796, 0.0746, 0.8227], ["Si", 0.6109, 0.9903, 0.6461], ["Al", 0.5621, 0.6317, 0.6703], ["N", 0.2241, 0.9, 0.9619], ["Si", 0.7879, 0.3037, 0.9382], ["Al", 0.3145, 0.5246, 0.8873], ["Al", 0.7181, 0.6187, 0.8423], ["N", 0.6265, 0.8451, 0.7727], ["Si", 0.984, 0.7907, 0.6452], ["Si", 0.4891, 0.2304, 0.9396], ["N", 0.5498, 0.4202, 0.8513], ["Si", 0.2682, 0.1575, 0.7927], ["N", 0.1401, 0.8163, 0.632], ["Si", 0.1049, 0.2486, 0.8779], ["N", 0.342, 0.1913, 0.9615], ["N", 0.4064, 0.3982, 0.7325], ["Si", 0.8851, 0.8838, 0.9517], ["Al", 0.5256, 0.4134, 0.8117], ["N", 0.8894, 0.1062, 0.7551], ["Si", 0.1597, 0.8528, 0.6945], ["Si", 0.56, 0.1625, 0.7938], ["Si", 0.5184, 0.6795, 0.8417], ["Si", 0.3361, 0.3428, 0.6468], ["N", 0.14, 0.8989, 0.8748], ["N", 0.134, 0.8437, 0.7291], ["N", 0.1466, 0.1099, 0.7676], ["N", 0.6878, 0.3584, 0.632], ["N", 0.3687, 0.8224, 0.781], ["N", 0.7615, 0.1516, 0.6378], ["Al", 0.8146, 0.9594, 0.78], ["N", 0.9881, 0.4397, 0.6325], ["N", 0.3907, 0.5842, 0.7707], ["N", 0.876, 0.7267, 0.9613], ["Si", 0.8318, 0.1933, 0.8971], ["N", 0.3552, 0.1412, 0.8706], ["N", 0.947, 0.3763, 0.957], ["N", 0.657, 0.8733, 0.6312], ["N", 0.4751, 0.899, 0.7263], ["N", 0.6488, 0.7029, 0.8646], ["N", 0.678, 0.3961, 0.7348], ["Si", 0.3747, 0.9309, 0.9429], ["Si", 0.6536, 0.9617, 0.9407], ["N", 0.7296, 0.1696, 0.717], ["Si", 0.0512, 0.9659, 0.8963], ["Si", 0.4323, 0.3187, 0.8769], ["N", 0.3591, 0.2014, 0.6363], ["N", 0.6529, 0.3106, 0.9557], ["N", 0.2768, 0.3362, 0.8875], ["N", 0.8819, 0.6089, 0.7674], ["Al", 0.019, 0.1297, 0.8308], ["N", 0.5303, 0.1553, 0.6854], ["N", 0.9498, 0.927, 0.6343], ["N", 0.6398, 0.6137, 0.7514], ["N", 0.4529, 0.9596, 0.875], ["Si", 0.0604, 0.1684, 0.7469], ["N", 0.8442, 0.3574, 0.9015], ["Si", 0.3363, 0.9925, 0.8925], ["N", 0.4718, 0.3409, 0.9154], ["Si", 0.2808, 0.9009, 0.7957], ["N", 0.0648, 0.5656, 0.8585], ["N", 0.2059, 0.3643, 0.951], ["N", 0.5138, 0.9455, 0.9608], ["N", 0.1465, 0.5137, 0.9096], ["Si", 0.7945, 0.8832, 0.6487], ["N", 0.2689, 0.7895, 0.6819], ["N", 0.909, 0.7033, 0.8296], ["N", 0.6596, 0.544, 0.69], ["N", 0.8435, 0.0385, 0.8158], ["Al", 0.697, 0.7556, 0.9006], ["N", 0.2747, 0.3041, 0.6813], ["N", 0.9003, 0.8518, 0.9141], ["N", 0.3764, 0.0823, 0.7907], ["N", 0.6239, 0.0918, 0.7685], ["Si", 0.9968, 0.511, 0.8922], ["N", 0.6422, 0.3452, 0.7936], ["Si", 0.8756, 0.6771, 0.9274], ["N", 0.567, 0.9259, 0.6791], ["N", 0.8299, 0.6423, 0.6357], ["N", 0.742, 0.1337, 0.9288], ["Si", 0.1553, 0.4915, 0.8378], ["N", 0.9868, 0.7735, 0.6813], ["N", 0.4394, 0.5789, 0.9155], ["Si", 0.1972, 0.0564, 0.8542], ["Si", 0.9456, 0.7469, 0.795], ["Al", 0.3251, 0.4518, 0.7058], ["Al", 0.0811, 0.7026, 0.7532], ["Si", 0.8149, 0.7048, 0.7478], ["Si", 0.5453, 0.5147, 0.9282], ["Si", 0.1938, 0.1379, 0.693], ["N", 0.0357, 0.0152, 0.9654], ["Si", 0.5924, 0.9368, 0.8805], ["Si", 0.4016, 0.1038, 0.6596], ["N", 0.4154, 0.6299, 0.6923], ["N", 0.1955, 0.3578, 0.6322], ["Si", 0.7375, 0.4918, 0.6566], ["Si", 0.0595, 0.4321, 0.7681], ["N", 0.271, 0.8563, 0.8305], ["N", 0.3377, 0.5839, 0.8501], ["N", 0.4876, 0.5008, 0.6397], ["N", 0.5593, 0.8598, 0.8434], ["N", 0.4349, 0.0788, 0.9225], ["Si", 0.2772, 0.6418, 0.7781], ["N", 0.0531, 0.0753, 0.8695], ["N", 0.0788, 0.312, 0.8467], ["Si", 0.7867, 0.1781, 0.7506], ["N", 0.2762, 0.64, 0.9578], ["N", 0.3623, 0.3351, 0.7919], ["Si", 0.7659, 0.422, 0.7665], ["N", 0.002, 0.6329, 0.9178], ["Si", 0.2744, 0.7978, 0.6453], ["N", 0.7075, 0.6008, 0.9156], ["N", 0.7487, 0.0837, 0.8693], ["N", 0.7427, 0.7954, 0.6786], ["N", 0.1473, 0.5149, 0.8015], ["Si", 0.1826, 0.6685, 0.9289], ["Al", 0.6951, 0.3063, 0.7034], ["Si", 0.7106, 0.0341, 0.8336], ["N", 0.8938, 0.8437, 0.7715], ["Si", 0.1548, 0.4838, 0.6376], ["N", 0.5883, 0.6214, 0.8116], ["N", 0.8784, 0.3498, 0.7639], ["N", 0.1768, 0.0728, 0.9188], ["Al", 0.0837, 0.9484, 0.7495], ["N", 0.2445, 0.0258, 0.6807], ["N", 0.2924, 0.8247, 0.9146], ["N", 0.8172, 0.4159, 0.6765]]}, "definitions": "The barrier for holes is the channel's valence edge less the insulator's, and that for electrons is the insulator's conduction edge less the channel's. By our own rule, the glass's valence edge passes over one filled level for every 20 anions, which in oxides usually puts it 0.2 to 0.7 eV under the highest, and with nitrogen can put it further. Its conduction edge passes over up to as many empty levels that are spread over fewer than ten atoms.", "run_times": ["r²SCAN and HSE06 on the channel's crystal (4 atoms): 11 s on 16 vCPUs (Intel Xeon).", "melt, quench and vibrations of the glass with PET-MAD, 6 runs (136 atoms): 3,605 to 3,691 s each on 4 vCPUs (AMD EPYC).", "r²SCAN relaxation of the glass in the DFT code, 5 runs (136 atoms): 85 to 642 s each on 16 vCPUs (AMD EPYC, Intel Xeon).", "levels of the glass in the DFT code, once with HSE06 and twice with dielectric-dependent PBE0, 5 runs (136 atoms): 170 to 253 s each on 16 vCPUs (AMD EPYC).", "r²SCAN relaxation of the glass in the DFT code, with no result: 170 s on 16 vCPUs (AMD EPYC).", "melt and quench of the insulator on the channel with PET-MAD, 10 runs (319 atoms): 1,586 to 2,080 s each on 16 vCPUs (AMD EPYC).", "r²SCAN relaxation of the stack in the DFT code, 10 runs (409 atoms): 298 to 858 s each on 16 vCPUs (Intel Xeon)."]}